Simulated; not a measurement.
{"formula": "HfFeAl5", "space_group": "P4/mmm", "property": "relaxed structure and formation energy", "method": {"name": "r²SCAN", "program": "dft", "known_error": "On magnetic metals in our tests, it missed measured formation enthalpies by 0.08 eV per atom and volumes by 2% on average. Its competing phases and elements may have used any of our builds. Put on one zero, their energies agreed within 0.13 meV per atom in nine of ten, but about one magnetic run in fifty ended in another state."}, "notes": ["A learned potential took the relaxation's first steps, and DFT finished it. No distortion of lower symmetry was looked for, except any that an order of spins or orbitals brings, so the crystal may be unstable against one.", "The values with spin–orbit coupling rest on a further run, with no atom moved and the spins started along c. All the others leave it out.", "The hull is built from a list of measured and predicted phases of these elements, in the same method. Most of those were relaxed by a learned potential and then loosely by DFT, which in a few left the potential's cell as it was.", "In our tests the cohesive energies of 22 transition metals missed by 0.4 eV per atom on average, and a compound carries its elements' errors in proportion.", "The states at the Fermi level are averaged over about 0.1 eV.", "A label such as Al1 counts that element's sites, in the structure's order.", "The formation energy is relative to hcp Hf, ferromagnetic bcc Fe and fcc Al.", "Our list of phases has no other structure of this formula, so none was compared.", "r²SCAN puts the magnetic metals Cr, Fe and Co too low in energy beside many of their compounds, so one that has been made can seem unstable, most of all where that element is among its competing phases. In our tests, the formation energies of CoSb, Co₂P, Zr₂Co, HfCo₂, FeGe, FeSi and Cr₃Si lay about 0.1 to 0.2 eV per atom above measured ones, but those of Pt's alloys with Cr or Fe (CrPt₃, FePt, FePt₃ and Fe₃Pt) lay about as far below.", "r²SCAN can give a metal moments that are too large, or that the real one lacks, and can choose the wrong order."], "structure": {"cell": {"a": 4.095, "c": 6.676}, "sites": [["Hf", "1a", 0, 0, 0], ["Fe", "1b", 0, 0, 0.5], ["Al", "1c", 0.5, 0.5, 0], ["Al", "4i", 0, 0.5, 0.3055]], "relaxed_in": "r²SCAN", "before_relaxation": {"source": "a calculated one from the Alexandria database", "space_group": "P4/mmm", "cell": {"a": 4.103, "c": 6.717}, "sites": [["Hf", "1a", 0, 0, 0], ["Fe", "1b", 0, 0, 0.5], ["Al", "1c", 0.5, 0.5, 0], ["Al", "4i", 0, 0.5, 0.3074]]}}, "values": {"formation_energy_eV_per_atom": -0.339, "energy_above_hull_meV_per_atom": 26, "cohesive_energy_eV_per_atom": 4.48, "band_gap_eV": 0.0, "states_at_fermi_level_per_eV_per_atom": 0.42, "unenhanced_sommerfeld_coefficient_mJ_per_K2_per_mol_of_atoms": 1.0, "density_g_per_cm3": 5.48, "volume_Å3_per_atom": 15.99, "magnetic_order": "antiferromagnetic", "kind_of_order_is_decided_in_this_method": true, "net_moment_μB_per_formula_unit": 0.0, "formation_energy_with_spin_orbit_eV_per_atom": -0.338, "band_gap_with_spin_orbit_eV": 0.0, "states_at_fermi_level_with_spin_orbit_per_eV_per_atom": 0.42, "dimensions_of_bonding": 3, "is_polar": false, "nearest_neighbours_Å": {"Fe–Al": 2.42, "Al–Al": 2.6, "Hf–Al": 2.89}, "neighbours": {"Hf": "12 Al (8 at 2.89 and 4 at 2.90 Å) and 2 Fe at 3.34 Å", "Fe": "8 Al at 2.42 Å and 2 Hf at 3.34 Å", "Al1": "8 Al at 2.89 Å and 4 Hf at 2.90 Å [cuboctahedron]", "Al2": "2 Fe at 2.42 Å, 7 Al (1 at 2.60, 2 at 2.89 and 4 at 2.90 Å) and 2 Hf at 2.89 Å"}, "lowest_mixture_of_other_formulas": [{"formula": "HfAl3", "space_group": "I4/mmm", "share_of_atoms": 0.482, "formation_energy_eV_per_atom": -0.439, "structure_is_from": "the Materials Project"}, {"formula": "HfFe4Al8", "space_group": "I4/mmm", "share_of_atoms": 0.29, "formation_energy_eV_per_atom": -0.354, "structure_is_from": "the Materials Project"}, {"formula": "Fe4Al13", "space_group": "C2/m", "share_of_atoms": 0.228, "formation_energy_eV_per_atom": -0.221, "structure_is_from": "the Materials Project"}], "energy_above_that_mixture_meV_per_atom": 26}, "notes_on_the_results": {"notes": ["The relaxed crystal is itself among the listed phases, one from Alexandria."]}, "run_times": {"relaxation_and_ground_state": ["The learned potential PET-OMat, first guess at the structure, which DFT may not use (7 atoms): 13 s on 4 vCPUs (AMD EPYC).", "r²SCAN single point, 2 runs (7 atoms): 5 s (720 k-points) and 6 s (96 k-points, spin-polarised) on 4 vCPUs (Intel Xeon 6975P-C).", "r²SCAN relaxation (7 atoms, 384 k-points, 5 steps): 12 s on 4 vCPUs (Intel Xeon 6975P-C).", "r²SCAN single point, 10 runs: from 6 s (7 atoms, 294 k-points, light settings) to 26 s (7 atoms, 720 k-points, spin-polarised) on 4 vCPUs (AMD EPYC), summing to 3.0 min.", "r²SCAN single point (14 atoms, 392 k-points, spin-polarised): 17 s on 16 vCPUs (AMD EPYC).", "r²SCAN relaxation, 6 runs: from 7 s (7 atoms, 720 k-points, 4 steps) to 15 s (14 atoms, 147 k-points, spin-polarised, 7 steps) on 16 vCPUs (AMD EPYC), summing to 76 s.", "r²SCAN single point with band energies (14 atoms, 392 k-points, bands at 111 k-points, spin-polarised): 22 s on 16 vCPUs (AMD EPYC).", "r²SCAN single point with density of states (14 atoms, 75 k-points, 600-point k-mesh for the density of states, spin-polarised): 9 s on 16 vCPUs (Intel Xeon).", "r²SCAN+SOC single point with density of states (14 atoms, 75 k-points, 600-point k-mesh for the density of states): 26 s on 16 vCPUs (AMD EPYC).", "Together these used 54 vCPU-minutes."]}}